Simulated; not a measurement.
{"formula": "FeSi2", "space_group": "Cmce", "property": "relaxed structure and ground state", "method": {"name": "revPBE", "program": "dft", "in_general": "The crystal is relaxed with density functional theory in a plane-wave PAW code, using revPBE, a GGA functional, with spin. DFT starts from a learned potential's guess (PET-MAD or PET-OMat) where that lies near the starting structure, and from the starting structure too where the guess goes far. A few collinear magnetic orders are tried wherever a moment survives, and the relaxation keeps the starting symmetry unless such an order lowers it. All this is at 0 K, for perfectly ordered crystals, without zero-point energy, spin–orbit coupling, a Hubbard U or long-range dispersion forces."}, "values": {"volume_Å3_per_atom": 12.65, "density_g_per_cm3": 4.9, "formation_energy_eV_per_atom": -0.402, "band_gap_eV": 0.7, "least_direct_gap_eV": 0.75, "magnetic_order": "none"}, "structure": {"cell": {"a": 9.912, "b": 7.802, "c": 7.85}, "sites": [["Fe", "8d", 0.2165, 0, 0], ["Fe", "8f", 0, 0.1924, 0.1874], ["Si", "16g", 0.1266, 0.0451, 0.7268], ["Si", "16g", 0.1282, 0.2261, 0.45]], "relaxed_in": "revPBE", "starting_structure": "a measured one from the Crystallography Open Database", "before_relaxation": {"space_group": "Cmce", "cell": {"a": 9.863, "b": 7.791, "c": 7.833}, "sites": [["Fe", "8d", 0.2146, 0, 0], ["Fe", "8f", 0, 0.1914, 0.1851], ["Si", "16g", 0.1273, 0.045, 0.7261], ["Si", "16g", 0.1282, 0.2254, 0.4488]]}}, "measured": ["Measured at an unlisted temperature: a = 9.863 Å, b = 7.791 Å and c = 7.833 Å (Dusausoy et al., Acta Crystallographica B 27, 1209, 1971; COD 2106045). The relaxed volume is 0.9% larger. In the measured cell, the relaxed fractional coordinates put every atom within 0.02 Å of its measured place."], "notes_on_the_results": {"notes": ["Relaxed FeSi₂: space group Cmce, 24 atoms in the primitive cell, 12.65 Å³ per atom, 4.90 g/cm³", "Neighbours: Fe1 has 8 Si at 2.34 to 2.39 Å and 2 Fe at 3.00 Å. Fe2 has 8 Si (4 at 2.34, 2 at 2.42 and 2 at 2.44 Å) and 2 Fe at 3.00 Å. Si1 has 4 Fe at 2.34 to 2.42 Å and 5 Si at 2.47 to 2.59 Å. Si2 has 4 Fe (2 at 2.34, 1 at 2.37 and 1 at 2.44 Å) and 5 Si at 2.50 to 2.59 Å.", "Formation energy: −0.402 eV per atom, from ferromagnetic bcc Fe (space group Im-3m) and Si (space group Fd-3m).", "Magnetism: no moments survive from a start with parallel spins.", "Band gap (revPBE): 0.70 eV, indirect, from the zone-boundary point k = (1, 0, 0) to a point near k = (0.05, 0, 0.29). The least direct gap is 0.75 eV, at the zone-boundary point k = (1, 0, 0). Here k is in the reciprocal axes of the conventional cell."]}, "run_times": {"this_calculation": ["revPBE single point, 2 runs (24 atoms): 11 s (128 k-points) and 13 s (36 k-points, spin-polarised) on 4 vCPUs (AMD EPYC).", "revPBE relaxation (24 atoms, 60 k-points, 6 steps): 9 s on 16 vCPUs (AMD EPYC).", "revPBE single point with band energies (24 atoms, 72 k-points, bands at 102 k-points): 16 s on 16 vCPUs (AMD EPYC).", "revPBE single point with band energies (24 atoms, 72 k-points, bands at 11 k-points): 14 s on 4 vCPUs (AMD EPYC).", "Together these used 9.2 vCPU-minutes."]}}